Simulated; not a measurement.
{"formula": "LaRh3C", "space_group": "Pm-3m", "property": "electric field gradients and quadrupole couplings", "method": {"name": "r²SCAN", "program": "dft", "known_error": "In our tests on 74 crystals, 83 quadrupole couplings of various elements lay typically 10% from the measured ones, and within 25% four times in five, though small ones can be far off."}, "notes": ["The gradients are for atoms at rest. Vzz is the tensor's principal value of largest size."], "values": {"sites": {"La": {"Vzz_1e21_V_per_m2": 0.0}, "Rh": {"Vzz_1e21_V_per_m2": -1.54, "asymmetry": 0.0, "Vzz_axis": "along ⟨100⟩ (towards a neighbouring C)"}, "C": {"Vzz_1e21_V_per_m2": 0.0}}}, "structure": {"cell": {"a": 4.233}, "sites": [["La", "1a", 0, 0, 0], ["Rh", "3c", 0, 0.5, 0.5], ["C", "1b", 0.5, 0.5, 0.5]], "relaxed_in": "r²SCAN", "starting_structure": "a calculated one from the Materials Project"}, "ground_state": {"method": "r²SCAN", "program": "dft", "energy_above_hull_meV_per_atom": 32, "magnetic_order": "none"}, "notes_on_the_results": {"notes": ["Among the atoms of Rh, Vzz lies along 3 different directions.", "By Löwdin's projections, Rh's d orbitals hold 8.28 electrons, and dxy + dx²−y² − (dxz + dyz)/2 − dz² is +0.51, with z along the axis of Vzz. These counts move charge from anions to cations, so they compare only between sites with like neighbours, and to about 0.03 electron. A positive imbalance makes Vzz more positive, but uneven p orbitals, which aren't counted, often outweigh it."]}, "run_times": {"this_property": ["r²SCAN single point with electric field gradients, 2 runs (5 atoms): 8 s (2,916 k-points) and 12 s (5,324 k-points) on 4 vCPUs (AMD EPYC).", "r²SCAN single point (5 atoms, 1,372 k-points): 6 s on 4 vCPUs (AMD EPYC).", "Together these used 1.7 vCPU-minutes."]}}